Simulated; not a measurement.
{"formula": "Sr2MnWO6", "space_group": "C2/m", "property": "electric field gradients and quadrupole couplings", "method": {"name": "r²SCAN+U (U = 1.7 eV on Mn and 3 eV on W)", "program": "dft", "known_error": "In our tests on 74 crystals, none a known magnet or with a U, 83 quadrupole couplings lay typically 10% from the measured ones, but small ones can be far off, and in four salts with nearly degenerate d orbitals Fe's Mössbauer splittings were mostly 1.6 to 3 times too large."}, "notes": ["The gradients are for atoms at rest. Vzz is the tensor's principal value of largest size. A coupling is the size of eQVzz/h, for the isotope's tabulated quadrupole moment Q (Stone, IAEA, INDC(NDS)-0833, 2021). A site's number counts its element's sites in the structure's order.", "Spin–orbit coupling is left out, which can move the gradients at and beside W. In our tests it moved some heavy elements' by next to nothing, and Bi's in Bi₂Se₃ by over half.", "We haven't compared a gradient at W with measurement, so the known error doesn't cover it.", "The gradients are those of the magnetic state, whose order, uneven filling of the orbitals or slight distortion can give a site a gradient or an asymmetry that the structure's symmetry forbids. Where it makes a site's atoms differ, the largest is given. An NQR line leaves out the hyperfine field of that order, which would split it.", "The remaining notes are on the crystal's structure and ground state.", "In our tests on oxides of divalent Mn or Ni, the gap in r²SCAN with a U was mostly too narrow, by up to 1.8 eV.", "r²SCAN+U can choose the wrong magnetic order, or give one to a crystal that really has none."], "values": {"sites": {"Sr": {"Vzz_1e21_V_per_m2": -3.97, "asymmetry": 0.53, "isotope": "87Sr", "quadrupole_coupling_size_MHz": 29.3, "highest_NQR_line_MHz": 4.77}, "Mn": {"Vzz_1e21_V_per_m2": -0.75, "asymmetry": 0.58, "Vzz_axis": "at 44° to its shortest bond (to O)", "isotope": "55Mn", "quadrupole_coupling_size_MHz": 5.97, "highest_NQR_line_MHz": 1.69}, "W": {"Vzz_1e21_V_per_m2": 3.07, "asymmetry": 0.58}, "O1": {"Vzz_1e21_V_per_m2": 1.91, "asymmetry": 0.72, "isotope": "17O", "quadrupole_coupling_size_MHz": 1.18, "highest_NQR_line_MHz": 0.328}, "O2": {"Vzz_1e21_V_per_m2": 1.89, "asymmetry": 0.17, "isotope": "17O", "quadrupole_coupling_size_MHz": 1.17, "highest_NQR_line_MHz": 0.349}}}, "structure": {"cell": {"a": 9.806, "b": 5.662, "c": 5.727, "beta": 125.37}, "sites": [["Sr", "4i", 0.2498, 0, 0.7434], ["Mn", "2a", 0, 0, 0], ["W", "2d", 0, 0.5, 0.5], ["O", "4i", 0.2655, 0, 0.1947], ["O", "8j", 0.0382, 0.2618, 0.3047]], "relaxed_in": "r²SCAN+U (U = 1.7 eV on Mn and 3 eV on W)", "starting_structure": "a calculated one from the Alexandria database"}, "ground_state": {"method": "r²SCAN+U", "program": "dft", "energy_above_hull_meV_per_atom": 0, "magnetic_order": "antiferromagnetic"}, "notes_on_the_results": {"notes": ["By Löwdin's projections, Mn's d orbitals hold 5.22 electrons, and dxy + dx²−y² − (dxz + dyz)/2 − dz² is 0.00, with z along the axis of Vzz. These counts move charge from anions to cations, so they compare only between sites with like neighbours, and to about 0.03 electron. A positive imbalance makes Vzz more positive, but uneven p orbitals, which aren't counted, often outweigh it."]}, "run_times": {"this_property": ["r²SCAN+U single point with electric field gradients (20 atoms, 168 k-points, spin-polarised): 48 s on 16 vCPUs (AMD EPYC).", "r²SCAN+U single point (20 atoms, 168 k-points, spin-polarised): 63 s on 16 vCPUs (AMD EPYC).", "Together these used 30 vCPU-minutes."]}}